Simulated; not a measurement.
{"formula": "Nd4V5Si4O22", "space_group": "P-1", "property": "band gap", "method": {"name": "HSE06, without phonons or spin–orbit coupling", "program": "our DFT code", "known_error": "In our tests on seven magnetic oxides of Ti or V, HSE06's gap was 0.9 to 2.2 eV wider than the measured one."}, "notes": ["Real 4f levels can lie within the gap, and absorb light below it.", "HSE06 can hold up moments and open a false gap in a compound that is really a metal, as many with one d electron or a mixed valence are.", "Coordinates of k are in the reciprocal axes of the conventional cell.", "The remaining notes are on the crystal's structure and ground state.", "Nd is calculated as trivalent, with its 4f electrons held in the core, so their moment and levels are left out. Its PAW file is pslibrary's, regenerated with an added f projector that was set by agreement with VASP.", "r²SCAN+U can choose the wrong magnetic order, or give one to a crystal that really has none.", "With a U, an order of the d orbitals can distort a crystal far more than it really does."], "caution": "The crystal's structure or ground state is in some doubt; see the notes after the results.", "structure": {"cell": {"a": 5.614, "b": 7.236, "c": 11.041, "alpha": 80.16, "beta": 89.72, "gamma": 67.55}, "sites": [["Nd", "2i", 0.1332, 0.7125, 0.2568], ["Nd", "2i", 0.4152, 0.145, 0.251], ["V", "1a", 0, 0, 0], ["V", "1b", 0, 0, 0.5], ["V", "1c", 0, 0.5, 0], ["V", "1d", 0.5, 0, 0], ["V", "1e", 0.5, 0.5, 0], ["Si", "2i", 0.2011, 0.5921, 0.7293], ["Si", "2i", 0.3669, 0.2754, 0.5428], ["O", "2i", 0.0137, 0.4511, 0.1835], ["O", "2i", 0.0624, 0.8229, 0.6604], ["O", "2i", 0.1503, 0.7001, 0.0143], ["O", "2i", 0.2165, 0.1209, 0.5835], ["O", "2i", 0.2383, 0.0448, 0.868], ["O", "2i", 0.2466, 0.4367, 0.6348], ["O", "2i", 0.2723, 0.9557, 0.1297], ["O", "2i", 0.3233, 0.3747, 0.4009], ["O", "2i", 0.3298, 0.8441, 0.408], ["O", "2i", 0.3607, 0.2863, 0.0221], ["O", "2i", 0.4649, 0.548, 0.8079]], "relaxed_in": "r²SCAN+U (U = 1 eV on V)", "starting_structure": "a measured one from the Crystallography Open Database"}, "values": {"band_gap_eV": 1.28, "gap_type": "direct", "valence_top_at": "zone-boundary point k = (0.5, 0.5, 0.5)", "conduction_bottom_at": "zone-boundary point k = (0.5, 0.5, 0.5)", "least_direct_gap_eV": 1.28, "sizes_of_the_largest_moments_within_atomic_spheres_μB": {"V": 1.53}}, "ground_state": {"method": "r²SCAN+U", "program": "our DFT code", "energy_above_hull_meV_per_atom": 0, "band_gap_eV": 0.34, "magnetic_order_without_4f_moments": "ferromagnetic", "kind_of_order_is_decided_in_this_method": false}, "notes_on_the_results": {"notes": ["Both edges belong to the majority spin.", "The valence bands are as high at the zone-boundary point k = (0.5, 0.5, 0), to within 0.01 eV.", "HSE06's result is from a start with the d or f orbitals filled another way.", "From the usual start a spin shrank or turned over, and the run ended 15 meV per atom higher, with no atom moved.", "The remaining notes are on the crystal's structure and ground state.", "The crystal's relaxation began in space group C2/m with 35 atoms in the primitive cell, and didn't keep that symmetry.", "The magnetic order is undecided, since the lowest states are too close to rank with confidence."]}, "run_times": {"this_property": ["Our DFT code, HSE06 single point with band energies, 2 runs (35 atoms, 18 k-points, bands at 9 k-points, spin-polarised): 51 min to 2.4 h each on 16 vCPUs (AMD EPYC).", "Our DFT code, PBEsol+U single point, 2 runs (35 atoms, 6 k-points, spin-polarised): 33 to 73 s each on 4 vCPUs (AMD EPYC).", "Our DFT code, PBEsol+U search for the lowest filling of the orbitals (35 atoms, 6 k-points, spin-polarised, light settings): 4.8 min on 4 vCPUs (AMD EPYC).", "Together these used 53 vCPU-hours."]}}